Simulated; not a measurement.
{"formula": "Ba3Sn9Bi2", "space_group": "Immm", "property": "Bader charges", "method": {"name": "r²SCAN, with Bader's analysis of the density", "program": "our DFT code", "known_error": "In our tests on over 100 crystals, our DFT code's and VASP's mean charges of an element differed by 0.01 e in the median, and by about 0.3 e at most, in perchlorates, where our DFT code's match a calculation with all the electrons."}, "notes": ["Sites are numbered by element in the order of the structure's list, and are given only where an element's atoms differ by 0.05 e or more.", "A Bader charge is not an oxidation state: in a salt it's usually smaller, and in an alloy it also counts how the atoms share the space.", "Our own script averages the atoms' charges, and gives any maximum of the density on a bond between two like atoms of a non-metal or metalloid to those atoms.", "Electrons between the atoms, as in an electride, count as an atom's unless the density has a maximum there.", "The values leave out spin–orbit coupling.", "The remaining notes are on the crystal's structure and ground state.", "r²SCAN puts grey tin, the reference for Sn, about 0.1 eV per atom too far below white tin, the metal (against the real difference in Mehl et al., arXiv:2010.07168). So a metal's formation energy can be about 0.1 eV too high for each Sn atom, as our fit to measured intermetallics also finds, with a wide scatter. That changes its energy above the hull only where elemental Sn is a competing phase."], "values": {"mean_charges_e": {"Ba": 1.26, "Sn": -0.32, "Bi": -0.47}, "charges_of_unlike_sites_e": {"Sn1": 0.09, "Sn2": -0.4, "Sn3": -0.33}, "mean_basin_volumes_Å3": {"Ba": 29.6, "Sn": 32.7, "Bi": 38.1}}, "structure": {"cell": {"a": 5.255, "b": 10.416, "c": 16.793}, "sites": [["Ba", "2a", 0, 0, 0], ["Ba", "4i", 0, 0, 0.3081], ["Sn", "2d", 0.5, 0, 0.5], ["Sn", "8l", 0, 0.271, 0.1373], ["Sn", "8l", 0, 0.358, 0.3248], ["Bi", "4h", 0, 0.2262, 0.5]], "relaxed_in": "r²SCAN", "starting_structure": "a calculated one from the Alexandria database"}, "ground_state": {"method": "r²SCAN", "program": "our DFT code", "energy_above_hull_meV_per_atom": 128, "magnetic_order": "none"}, "run_times": {"this_property": ["Our DFT code, r²SCAN single point with Bader charges (14 atoms, 225 k-points): 25 s on 16 vCPUs (Intel Xeon)."]}}